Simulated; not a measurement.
{"formula": "HfPt5P", "space_group": "P4/mmm", "property": "optical response and colour of a metal", "method": {"name": "r²SCAN", "program": "dft", "known_error": "In our tests on 21 metals, its reflectance near 633 nm missed the measured one by 4 percentage points in the median, but by 19 to 28 in copper, TiN and AuAl₂, and in an earlier test by 38 in VN."}, "notes": ["The spectrum is that of independent particles, without local fields or spin–orbit coupling. The free electrons' damping isn't calculated, but taken as 0.1 eV. The transitions between bands are smeared by 0.1 eV, and their lifetimes, which would smooth peaks and dips, are left out.", "A reflectance is a flat surface's at normal incidence, and the colour is that of its mirror reflection in daylight. They and ε are means over polarisations. The film is free-standing and has that mean ε, and the sunlight is AM1.5G. The sphere is far smaller than the wavelength, and a value for a range is a mean over photon energy.", "The lowest plasmon is taken as the first energy at which ε₁ rises through zero with an ε₂ under 2, or under 5 if that zero is sharp. The strongest peak of energy loss can lie far higher. Over 8 eV ε₁ often grazes zero, so the plasmon can be many eV wide, and another zero could have counted. Its energy hasn't been tested against measurement."], "values": {"unscreened_plasma_energy_of_free_electrons_eV": 3.29, "least_unscreened_plasma_energy_over_polarisations_eV": 3.03, "polarisation_of_plasmon_and_onset": "across c", "lowest_plasmon_eV": 17.02, "interband_onset_eV": null, "reflectance_percent": {"450 nm": 56, "550 nm": 53, "633 nm": 54, "650 nm": 54}, "permittivity_at_633_nm": {"ε1": 11, "ε2": 26}, "interband_ε2": {"0.5 eV": 24, "0.75 eV": 26, "1 eV": 28, "1.25 eV": 26, "1.5 eV": 27, "2 eV": 26, "3 eV": 21, "5 eV": 11}, "colour_CIELAB": {"L*": 78, "a*": 2, "b*": -3, "C*": 3}, "sunlight_absorbed_by_an_opaque_piece_percent": 46, "daylight_through_a_10_nm_film_percent": 17, "width_of_hyperbolic_range_eV": 0.0, "absorption_of_a_small_sphere_in_water_um2_per_um3": {"400 to 700 nm": 9.3, "700 to 1350 nm": 3.5}, "mean_interband_ε2_from_800_to_2500_nm": 27}, "structure": {"cell": {"a": 3.992, "c": 6.939}, "sites": [["Hf", "1a", 0, 0, 0], ["Pt", "1c", 0.5, 0.5, 0], ["Pt", "4i", 0, 0.5, 0.2919], ["P", "1d", 0.5, 0.5, 0.5]], "relaxed_in": "r²SCAN", "starting_structure": "a calculated one from the Alexandria database"}, "ground_state": {"method": "r²SCAN", "program": "dft", "energy_above_hull_meV_per_atom": 2, "magnetic_order": "none"}, "notes_on_the_results": {"notes": ["The free electrons' plasma energy is 3.29 eV (3.4 across c and 3.0 along c). The plasmon is given for light polarised across c, where the crystal conducts best. That polarisation's ε₁ first rises through zero at 0.50 eV, but with an ε₂ of 33 that is too damped to count as a plasmon. The lowest zero that is sharp, or has little loss, is the plasmon at 17.02 eV.", "Up to 8 eV, the mean ε₂ of the transitions between bands has a local peak of 30 at 0.9 eV. For light polarised across c, the ε₂ of the transitions between bands is already over 1 at 0.3 eV, the lowest energy that is looked at, so no onset is given. A clear window, in which it stays under 1 just above the plasmon, is looked for only where the plasmon lies under 5 eV.", "The absorption of a small sphere of it in water has no strong, clear peak between 0.5 and 5 eV, but rises to 39 μm² per μm³ by 5 eV. The sphere's plasmon needs ε₁ near −3.5 and a small ε₂.", "From 5.00 eV to 5.85 eV, ε₁ is negative for one polarisation and positive for another, and that is the widest of several such stretches. But to count as hyperbolic it has to be larger in size than ε₂ in both, and no such range is 0.05 eV wide. Within that stretch it comes nearest at 5.44 eV, where ε is −2.6 + 11i across c and 2.3 + 11i along c."]}, "run_times": {"this_property": ["r²SCAN single point with independent-particle optics (7 atoms, 512 k-points, 64 empty bands, k·p interpolation between the k-points): 11 min on 4 vCPUs (AMD EPYC)."]}}